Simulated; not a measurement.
{"material": "amorphous SiO₂/largely crystalline HfO₂ with an oxide layer of 75% Be and 25% Sr", "family": "dipole layers between amorphous silica and largely crystalline hafnia", "design": {"dopant": "Be", "codopant": "Sr", "share": 25}, "added_cations_1e14_per_cm2": {"Be": 5.44, "Sr": 1.81}, "method": "Learned potentials made this structure. NEP89 quenched the two films, and PET-MAD relaxed them, and then, with every mass set to 25 u, melted the middle of the stack at 5000 K, held it at 3200 K for 4.5 ps, cooled it to 1400 K in 9 ps and then to 100 K, and relaxed it. r²SCAN at 500 eV (PAW, Γ point, dipole correction) then relaxed it for up to 12 steps, towards 0.12 eV/Å. Atoms tagged 0 stayed where the potentials put them, and those tagged 2 moved as one body. The undoped stacks' and crystalline oxides' values were calculated beforehand in the DFT code, with the same PAW files. A threshold shift is the vacuum step of a blank, which is the same stack with a layer of HfO₂, less this stack's.", "check_against_measurements": "This method missed its check: for six elements, differences between mean shifts were 0.32 V off, where 0.25 was allowed and predicting no change gives 0.44. That supports a large change's direction, and not its size. The other quantities are unchecked. No measured shift was compared for Be. Measured with Sr alone, in other stacks: the most negative of five caps of unknown dose (Kirsch et al., Applied Physics Letters, 2008), whose shifts were 0.25 to 0.6 V in size (Sivasubramani et al., VLSI Symposium 2007).", "limits": "There is no silicon channel, gate metal or fixed charge, and the layer was put at the interface by hand. The potentials have no explicit long-range electrostatics. PET-MAD's energies favour large dipoles more than r²SCAN's do, so it probably exaggerates differences between layers. The slab's free faces can set its gap. The melt's height is fixed by an assumed volume for each oxide, which the added thickness mostly repeats.", "note": "This is one small glass. Its step scatters from glass to glass by 0.6 to 1.2 V, depending on the layer, so only the mean of many is a prediction. A state's shares are as the DFT code divides it among the atoms, and another division would give other shares.", "zero_of_the_shifts": "The blank only adds HfO₂ to HfO₂, which should shift nothing, yet its vacuum step lies 0.26 ± 0.05 V from that of the stack with no layer, for an unknown cause. So the zero of these shifts is unsure by about that much, and those from the blank were mostly more negative than the measured ones.", "threshold_shift_of_all_cells_V": {"mean": -0.321, "standard_error": 0.072, "cells": 128, "mean_from_the_stack_with_no_layer": -0.056}, "r2SCAN": {"vacuum_step_hafnia_less_silica_eV": -1.658, "slab_gap_eV": 3.137, "highest_filled_state_shares": {"O": 0.95, "Si": 0.04, "Hf": 0.0, "Sr": 0.01, "Be": 0.0}, "lowest_empty_state_shares": {"O": 0.38, "Si": 0.0, "Hf": 0.61, "Sr": 0.0, "Be": 0.0}, "threshold_shift_V": -0.166, "largest_force_left_eV_per_angstrom": 0.087, "dopants": {"Be": {"effective_coordination_number": 3.17, "oxygen_bond_angstrom": 1.569, "share_of_its_oxygens_on_Si": 0.59, "share_of_its_oxygens_on_Hf": 0.59}, "Sr": {"effective_coordination_number": 5.3, "oxygen_bond_angstrom": 2.55, "share_of_its_oxygens_on_Si": 0.77, "share_of_its_oxygens_on_Hf": 0.38}}, "Si_O_Si_bridges": 40, "oxygens_on_one_Si": 16, "O_O_bonds": 0}, "structure_from_the_learned_potentials": {"cell_angstrom": [10.5, 10.5, 28.0], "elements": "O Si O O O O O O Si Si O O O Si O O O Si O O Si O O O Si Si O Si Si Si Si O O O O O O Si Si O Si O Si O O O O O Si Si O O O Si O O O Si O O Si O Si O O Si Si O O O O O Hf O O O Hf O O O O O O O O O Hf O Hf O O O O O O O Hf O O O O O Hf O Hf O O O Hf O Hf Hf Hf O O O Hf O Hf Hf O O O Hf Hf O Hf O Hf O O Hf O O O Hf O Hf Hf Hf O Hf O O Sr O O Be O O Be O O O Be Be Be Be Sr O", "tags": "1100001100011111010100011011000110001000100101011100010010010101011010002121112222112222121221221112211112122222121211112112212221221111121221111111111111111111", "positions_angstrom": [[3.29, 4.499, 14.668], [0.674, 1.24, 9.333], [7.84, 9.416, 5.691], [8.157, 5.403, 7.481], [1.144, 0.239, 5.938], [3.814, 4.537, 5.679], [7.033, 8.803, 10.235], [6.984, 0.857, 9.599], [5.002, 1.686, 6.214], [2.759, 5.348, 6.641], [5.724, 2.92, 5.468], [5.95, 1.578, 12.462], [4.735, 10.075, 10.141], [6.859, 3.893, 15.445], [7.333, 6.59, 11.675], [5.224, 8.16, 12.027], [7.448, 3.324, 8.989], [2.543, 9.194, 13.424], [1.737, 1.59, 8.06], [7.365, 5.478, 15.542], [8.158, 5.497, 5.853], [0.932, 2.723, 5.74], [3.029, 6.828, 6.06], [8.589, 5.194, 9.907], [0.351, 9.778, 11.448], [9.995, 9.21, 8.744], [10.017, 8.808, 10.344], [4.27, 3.437, 13.995], [6.322, 9.556, 6.258], [4.019, 7.942, 6.676], [8.679, 4.283, 8.531], [5.691, 5.674, 9.866], [3.172, 7.704, 13.822], [1.177, 5.092, 6.54], [6.14, 9.698, 7.875], [0.122, 8.522, 5.695], [5.84, 3.818, 14.212], [4.744, 5.787, 8.538], [5.435, 4.437, 5.922], [9.903, 0.354, 8.793], [7.136, 5.342, 10.67], [5.652, 0.36, 5.597], [0.051, 3.935, 6.318], [6.86, 4.061, 11.633], [9.838, 3.474, 7.713], [5.212, 2.705, 10.173], [8.956, 8.503, 7.731], [1.386, 0.051, 10.358], [7.2, 9.34, 14.383], [6.306, 2.206, 9.056], [4.578, 7.365, 8.112], [5.369, 8.294, 5.844], [9.338, 4.465, 5.364], [6.867, 8.122, 11.679], [8.583, 6.984, 5.453], [2.973, 9.179, 6.585], [0.738, 2.51, 10.249], [1.333, 9.26, 6.542], [5.412, 1.902, 7.759], [4.225, 3.517, 12.347], [9.041, 8.372, 6.109], [7.624, 8.85, 12.887], [1.845, 1.586, 6.441], [5.805, 10.117, 14.335], [5.596, 4.886, 7.485], [5.687, 2.965, 11.738], [6.187, 9.95, 9.457], [3.397, 1.702, 6.031], [10.137, 0.3, 12.41], [3.217, 5.222, 8.224], [0.969, 8.95, 8.099], [6.674, 5.241, 5.224], [6.401, 7.774, 22.35], [0.934, 10.355, 16.841], [10.357, 6.036, 22.723], [1.87, 2.07, 15.468], [8.243, 9.545, 17.132], [9.205, 2.507, 19.171], [2.299, 9.532, 22.771], [5.104, 9.524, 22.72], [2.618, 4.277, 20.947], [10.398, 4.288, 20.76], [4.244, 9.515, 18.935], [9.199, 0.916, 17.23], [2.3, 6.026, 22.764], [7.874, 0.778, 20.959], [6.4, 0.775, 22.347], [7.546, 9.528, 22.776], [10.381, 4.247, 18.644], [10.405, 0.779, 20.763], [3.502, 4.905, 17.161], [10.35, 2.539, 22.714], [2.624, 0.777, 20.955], [9.497, 7.774, 17.07], [5.155, 7.769, 20.762], [7.876, 7.782, 20.966], [2.642, 9.363, 17.097], [7.986, 2.753, 15.494], [3.787, 2.635, 18.839], [5.147, 4.274, 20.754], [2.294, 2.531, 22.765], [1.561, 9.251, 18.865], [5.028, 0.929, 18.534], [9.343, 9.52, 19.034], [2.414, 3.033, 17.044], [10.406, 7.793, 20.771], [4.158, 1.823, 14.386], [7.87, 4.283, 20.953], [3.738, 6.026, 21.237], [7.541, 2.528, 22.765], [8.988, 6.032, 21.25], [1.15, 4.28, 22.343], [3.528, 6.389, 15.548], [5.153, 0.77, 20.759], [2.523, 9.968, 14.87], [5.103, 6.02, 22.715], [5.229, 7.635, 18.622], [1.27, 8.836, 12.485], [0.235, 7.722, 18.714], [8.084, 6.308, 17.414], [5.099, 2.527, 22.712], [4.371, 7.808, 16.795], [3.638, 0.719, 16.938], [1.156, 7.782, 22.353], [1.151, 0.781, 22.348], [4.072, 6.068, 19.228], [3.74, 9.527, 21.242], [7.546, 6.025, 22.774], [8.984, 2.532, 21.24], [9.208, 6.142, 19.132], [10.356, 9.54, 22.734], [3.734, 2.528, 21.236], [6.692, 0.446, 17.538], [8.725, 4.331, 17.488], [6.38, 5.834, 18.329], [7.804, 2.384, 17.625], [7.172, 8.028, 15.397], [6.396, 4.276, 22.342], [0.196, 0.602, 18.56], [8.992, 9.532, 21.254], [2.624, 7.78, 20.958], [5.084, 4.307, 18.596], [1.045, 4.502, 16.955], [1.214, 5.974, 18.896], [2.955, 1.758, 10.963], [6.322, 2.558, 19.012], [1.124, 2.448, 18.46], [4.441, 9.451, 11.472], [8.379, 10.128, 15.157], [3.515, 10.099, 12.481], [3.023, 1.008, 15.272], [7.085, 8.171, 18.086], [1.952, 7.193, 16.675], [5.237, 6.57, 14.336], [1.93, 5.754, 17.534], [4.627, 7.489, 13.297], [6.607, 6.693, 14.947], [5.315, 0.891, 13.68], [10.129, 1.188, 14.613], [6.006, 3.575, 16.81]]}, "structure_after_r2SCAN": {"cell_angstrom": [10.5, 10.5, 28.0], "elements": "O Si O O O O O O Si Si O O O Si O O O Si O O Si O O O Si Si O Si Si Si Si O O O O O O Si Si O Si O Si O O O O O Si Si O O O Si O O O Si O O Si O Si O O Si Si O O O O O Hf O O O Hf O O O O O O O O O Hf O Hf O O O O O O O Hf O O O O O Hf O Hf O O O Hf O Hf Hf Hf O O O Hf O Hf Hf O O O Hf Hf O Hf O Hf O O Hf O O O Hf O Hf Hf Hf O Hf O O Sr O O Be O O Be O O O Be Be Be Be Sr O", "tags": "1100001100011111010100011011000110001000100101011100010010010101011010002121112222112222121221221112211112122222121211112112212221221111121221111111111111111111", "positions_angstrom": [[3.183, 4.654, 14.541], [0.637, 1.287, 9.314], [7.84, 9.416, 5.691], [8.157, 5.403, 7.481], [1.144, 0.239, 5.938], [3.814, 4.537, 5.679], [7.0, 8.81, 10.222], [7.004, 0.863, 9.592], [5.002, 1.686, 6.214], [2.759, 5.348, 6.641], [5.724, 2.92, 5.468], [5.906, 1.652, 12.463], [4.724, 10.144, 10.112], [6.725, 4.054, 15.356], [7.288, 6.622, 11.669], [5.144, 8.216, 11.976], [7.448, 3.324, 8.989], [2.452, 9.347, 13.382], [1.737, 1.59, 8.06], [7.257, 5.62, 15.432], [8.158, 5.497, 5.853], [0.932, 2.723, 5.74], [3.029, 6.828, 6.06], [8.586, 5.206, 9.904], [0.235, 9.891, 11.44], [9.995, 9.21, 8.744], [9.988, 8.843, 10.346], [4.16, 3.577, 13.893], [6.322, 9.556, 6.258], [4.019, 7.942, 6.676], [8.679, 4.283, 8.531], [5.682, 5.676, 9.865], [3.065, 7.853, 13.755], [1.177, 5.092, 6.54], [6.14, 9.698, 7.875], [0.122, 8.522, 5.695], [5.729, 3.96, 14.11], [4.744, 5.787, 8.538], [5.435, 4.437, 5.922], [9.903, 0.354, 8.793], [7.131, 5.366, 10.662], [5.652, 0.36, 5.597], [0.051, 3.935, 6.318], [6.861, 4.086, 11.622], [9.838, 3.474, 7.713], [5.22, 2.726, 10.146], [8.956, 8.503, 7.731], [1.321, 0.139, 10.385], [7.072, 9.44, 14.346], [6.314, 2.204, 9.049], [4.578, 7.365, 8.112], [5.369, 8.294, 5.844], [9.338, 4.465, 5.364], [6.791, 8.142, 11.663], [8.583, 6.984, 5.453], [2.973, 9.179, 6.585], [0.675, 2.603, 10.159], [1.333, 9.26, 6.542], [5.412, 1.902, 7.759], [4.176, 3.605, 12.24], [9.041, 8.372, 6.109], [7.516, 8.882, 12.883], [1.845, 1.586, 6.441], [5.673, 10.205, 14.284], [5.596, 4.886, 7.485], [5.66, 3.023, 11.71], [6.18, 9.975, 9.448], [3.397, 1.702, 6.031], [9.948, 0.421, 12.327], [3.217, 5.222, 8.224], [0.969, 8.95, 8.099], [6.674, 5.241, 5.224], [6.199, 7.982, 22.248], [0.789, 10.576, 16.746], [10.155, 6.244, 22.621], [1.724, 2.257, 15.352], [8.063, 9.738, 17.085], [9.018, 2.714, 19.079], [2.097, 9.74, 22.668], [4.902, 9.732, 22.618], [2.416, 4.485, 20.844], [10.196, 4.496, 20.658], [4.047, 9.719, 18.827], [9.029, 1.106, 17.148], [2.098, 6.234, 22.662], [7.672, 0.986, 20.857], [6.198, 0.983, 22.244], [7.344, 9.736, 22.674], [10.202, 4.45, 18.536], [10.202, 0.987, 20.661], [3.328, 5.088, 17.056], [10.148, 2.747, 22.612], [2.421, 0.985, 20.853], [9.329, 7.982, 16.986], [4.952, 7.977, 20.659], [7.674, 7.99, 20.863], [2.482, 9.557, 17.015], [7.844, 2.91, 15.432], [3.596, 2.844, 18.732], [4.945, 4.482, 20.652], [2.092, 2.739, 22.663], [1.374, 9.448, 18.774], [4.848, 1.138, 18.44], [9.162, 9.726, 18.948], [2.232, 3.219, 16.938], [10.204, 8.001, 20.668], [4.041, 1.966, 14.309], [7.668, 4.491, 20.851], [3.536, 6.234, 21.135], [7.339, 2.736, 22.663], [8.786, 6.24, 21.147], [0.948, 4.488, 22.241], [3.376, 6.552, 15.473], [4.951, 0.978, 20.656], [2.442, 10.141, 14.811], [4.901, 6.228, 22.613], [5.054, 7.835, 18.522], [1.135, 9.002, 12.52], [0.051, 7.916, 18.626], [7.905, 6.519, 17.293], [4.897, 2.735, 22.61], [4.205, 8.006, 16.699], [3.47, 0.938, 16.85], [0.954, 7.99, 22.251], [0.948, 0.989, 22.246], [3.888, 6.27, 19.122], [3.537, 9.735, 21.14], [7.344, 6.233, 22.672], [8.781, 2.74, 21.138], [9.007, 6.352, 19.03], [10.154, 9.748, 22.632], [3.532, 2.736, 21.133], [6.518, 0.646, 17.471], [8.547, 4.533, 17.407], [6.165, 6.042, 18.142], [7.631, 2.57, 17.545], [7.024, 8.147, 15.389], [6.194, 4.484, 22.24], [0.026, 0.798, 18.462], [8.79, 9.74, 21.152], [2.422, 7.988, 20.856], [4.901, 4.514, 18.487], [0.867, 4.698, 16.848], [1.027, 6.169, 18.796], [2.941, 1.844, 10.864], [6.131, 2.77, 18.919], [0.933, 2.647, 18.351], [4.382, 9.522, 11.43], [8.237, 10.26, 15.094], [3.439, 10.196, 12.407], [2.886, 1.196, 15.203], [6.919, 8.372, 18.056], [1.793, 7.373, 16.574], [5.114, 6.693, 14.287], [1.734, 5.955, 17.426], [4.506, 7.592, 13.242], [6.486, 6.823, 14.868], [5.203, 1.0, 13.654], [9.936, 1.38, 14.53], [5.838, 3.758, 16.702]]}, "run_times": ["melt and quench of 2 cells with the learned potential PET-MAD, 64 runs (160 atoms): 2,404 to 5,234 s each on 4 vCPUs (AMD EPYC, Intel Xeon).", "r²SCAN relaxation, 128 runs (160 atoms): 104 to 851 s each on 16 vCPUs (AMD EPYC, Intel Xeon).", "HSE06 single point, 4 runs (160 atoms): 372 to 573 s each on 16 vCPUs (AMD EPYC, Intel Xeon)."]}